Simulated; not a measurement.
{"formula": "Sr2AuGe2", "space_group": "C2/m", "property": "Bader charges", "method": {"name": "r²SCAN, with Bader's analysis of the density", "program": "our DFT code", "known_error": "In our tests on over 100 crystals, our DFT code's and VASP's mean charges of an element differed by 0.01 e in the median, and by about 0.3 e at most, in perchlorates, where our DFT code's match a calculation with all the electrons."}, "notes": ["Sites are numbered by element in the order of the structure's list, and are given only where an element's atoms differ by 0.05 e or more.", "A Bader charge is not an oxidation state: in a salt it's usually smaller, and in an alloy it also counts how the atoms share the space.", "Our own script averages the atoms' charges, and gives any maximum of the density on a bond between two like atoms of a non-metal or metalloid to those atoms.", "Electrons between the atoms, as in an electride, count as an atom's unless the density has a maximum there.", "The values leave out spin–orbit coupling."], "values": {"mean_charges_e": {"Sr": 1.39, "Au": -1.06, "Ge": -0.86}, "charges_of_unlike_sites_e": {"Sr1": 1.34, "Sr2": 1.43, "Ge1": -0.55, "Ge2": -1.17}, "mean_basin_volumes_Å3": {"Sr": 20.3, "Au": 30.7, "Ge": 30.9}}, "structure": {"cell": {"a": 11.556, "b": 4.549, "c": 11.385, "beta": 117.27}, "sites": [["Sr", "4i", 0.0969, 0, 0.3983], ["Sr", "4i", 0.2882, 0, 0.8476], ["Au", "4i", 0.4373, 0, 0.1838], ["Ge", "4i", 0.043, 0, 0.9202], ["Ge", "4i", 0.3892, 0, 0.3931]], "relaxed_in": "r²SCAN", "starting_structure": "a calculated one from the Alexandria database"}, "ground_state": {"method": "r²SCAN", "program": "our DFT code", "energy_above_hull_meV_per_atom": 4, "magnetic_order": "none"}, "run_times": {"this_property": ["Our DFT code, r²SCAN single point with Bader charges (10 atoms, 450 k-points): 19 s on 16 vCPUs (AMD EPYC)."]}}